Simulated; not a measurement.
{"formula": "Ba2CdO2Br2", "space_group": "C2/m", "property": "effective masses", "method": {"name": "r²SCAN+rVV10 without spin–orbit coupling or phonons, as the bare bands' conductivity masses, averaged over each edge's carriers at 300 K", "program": "The DFT code and BoltzTraP2 26.3.1", "known_error": "We have no test on bands as narrow as its holes', whose masses depend strongly on the functional, and whose real carriers often hop as small polarons, while in our tests the electrons' masses of 12 semiconductors were 8% off HSE06's."}, "notes": ["A carrier's mass is the harmonic mean over directions.", "The distance to the next band is the least at one k-point, among the states within 0.1 eV of the edge.", "Coordinates of k are in the reciprocal axes of the conventional cell.", "The remaining notes are on the crystal's structure and ground state.", "The gap in r²SCAN+rVV10 is typically 20 to 30% too narrow, by our tests."], "structure": {"cell": {"a": 12.393, "b": 4.224, "c": 8.017, "beta": 121.95}, "sites": [["Ba", "4i", 0.1946, 0, 0.7577], ["Cd", "2a", 0, 0, 0], ["O", "4i", 0.1827, 0, 0.0694], ["Br", "4i", 0.4336, 0, 0.6604]], "relaxed_in": "r²SCAN+rVV10", "starting_structure": "a calculated one, made by putting other elements into a structure from the Materials Project or the Crystallography Open Database and relaxing it with the learned potential PET-OMat"}, "values": {"electron_mass_mₑ": 0.43, "electron_masses_by_direction_mₑ": {"at 14° from c": 0.39, "along b": 0.41, "at 14° from the normal to the bc plane": 0.51}, "electron_density_of_states_mass_mₑ": 0.42, "effective_density_of_conduction_states_at_300_K_per_cm3": 6.9e+18, "conduction_bottom_at": "Γ", "distance_to_the_next_conduction_band_eV": 1.33, "hole_mass_mₑ": 5.1, "hole_masses_by_direction_mₑ": {"at 8° from a": 3.9, "along b": 4.0, "at 8° from the normal to the ab plane": 11}, "hole_density_of_states_mass_mₑ": 12, "effective_density_of_valence_states_at_300_K_per_cm3": 1.1e+21, "valence_top_at": "near k = (0.73, 0.33, −0.65)", "distance_to_the_next_valence_band_eV": 0.02}, "ground_state": {"method": "r²SCAN+rVV10", "program": "dft", "energy_above_hull_meV_per_atom": 0, "magnetic_order": "none"}, "run_times": {"this_property": ["r²SCAN+rVV10 single point with band energies, 2 runs (7 atoms, 60 k-points): 7 s (bands at 1 k-point) and 8 s (bands at 85 k-points) on 4 vCPUs (AMD EPYC).", "r²SCAN+rVV10 single point with band energies, 4 runs (7 atoms, 60 k-points): from 7 s (bands at 255 k-points) to 21 s (bands at 298 k-points) on 16 vCPUs, summing to 44 s.", "BoltzTraP2, band interpolation and Boltzmann transport (7 atoms, 5 bands, 598 irreducible k-points): 7 s on 4 vCPUs (Intel Xeon).", "Together these used 13 vCPU-minutes."]}}